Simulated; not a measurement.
{"formula": "Sr3Cu2Zn4", "space_group": "P-6m2", "property": "relaxed structure and formation energy", "method": {"name": "r²SCAN", "program": "dft", "known_error": "On alloys and other crystals with few anions or none in our tests, it missed measured formation enthalpies by 0.05 eV per atom and volumes by 1.5% on average. Its competing phases and elements may have used any of our builds. Put on one zero, their energies agreed within 0.13 meV per atom in nine of ten, but about one magnetic run in fifty ended in another state."}, "notes": ["The hull is built from a list of measured and predicted phases of these elements, in the same method. Most of those were relaxed by a learned potential and then loosely by DFT, which in a few left the potential's cell as it was.", "In our tests the cohesive energies of 22 transition metals missed by 0.4 eV per atom on average, and a compound carries its elements' errors in proportion.", "The states at the Fermi level are averaged over about 0.1 eV.", "A label such as Sr1 counts that element's sites, in the structure's order.", "The formation energy is relative to fcc Sr (ferromagnetic in r²SCAN, unlike the real metal; the moments lower that metal by about 8 meV per Sr atom), fcc Cu and hcp Zn.", "Our list of phases has no other structure of this formula, so none was compared."], "values": {"formation_energy_eV_per_atom": -0.169, "energy_above_hull_meV_per_atom": 29, "cohesive_energy_eV_per_atom": 2.29, "band_gap_eV": 0.0, "states_at_fermi_level_per_eV_per_atom": 0.61, "unenhanced_sommerfeld_coefficient_mJ_per_K2_per_mol_of_atoms": 1.45, "density_g_per_cm3": 4.96, "volume_Å3_per_atom": 24.22, "magnetic_order": "none", "dimensions_of_bonding": 3, "is_polar": false, "nearest_neighbours_Å": {"Cu–Cu": 2.52, "Cu–Zn": 2.52, "Zn–Zn": 2.52, "Sr–Cu": 3.24, "Sr–Zn": 3.32}, "neighbours": {"Sr1": "6 Cu at 3.24 Å and 6 Zn (3 at 3.41 and 3 at 3.42 Å)", "Sr2 and Sr3": "9 Zn at 3.32 to 3.39 Å and 3 Cu at 3.32 to 3.33 Å", "Cu1 and Cu2": "3 Cu at 2.52 Å and 6 Sr at 3.24 Å", "Cu3": "3 Zn at 2.52 Å and 6 Sr (3 at 3.32 and 3 at 3.33 Å)", "Zn1, Zn2, Zn3 and Zn4": "3 Zn at 2.52 Å and 6 Sr at 3.38 to 3.42 Å", "Zn5": "3 Cu at 2.52 Å and 6 Sr (3 at 3.32 and 3 at 3.33 Å)"}, "lowest_mixture_of_other_formulas": [{"formula": "SrCu2Zn", "space_group": "R-3m", "share_of_atoms": 0.444, "formation_energy_eV_per_atom": -0.161, "structure_is_from": "OQMD"}, {"formula": "SrZn2", "space_group": "Imma", "share_of_atoms": 0.333, "formation_energy_eV_per_atom": -0.246, "structure_is_from": "the Materials Project"}, {"formula": "SrZn", "space_group": "Pnma", "share_of_atoms": 0.222, "formation_energy_eV_per_atom": -0.201, "structure_is_from": "the Materials Project"}], "energy_above_that_mixture_meV_per_atom": 29}, "structure": {"cell": {"a": 4.373, "c": 26.327}, "sites": [["Sr", "2g", 0, 0, 0.0769], ["Sr", "2g", 0, 0, 0.2497], ["Sr", "2g", 0, 0, 0.414], ["Cu", "1c", "1/3", "2/3", 0], ["Cu", "1e", "2/3", "1/3", 0], ["Cu", "2h", "1/3", "2/3", 0.3321], ["Zn", "1d", "1/3", "2/3", 0.5], ["Zn", "1f", "2/3", "1/3", 0.5], ["Zn", "2h", "1/3", "2/3", 0.164], ["Zn", "2i", "2/3", "1/3", 0.1644], ["Zn", "2i", "2/3", "1/3", 0.332]], "relaxed_in": "r²SCAN", "before_relaxation": {"source": "a calculated one from the Alexandria database", "space_group": "P-6m2", "cell": {"a": 4.52, "c": 24.937}, "sites": [["Sr", "2g", 0, 0, 0.0791], ["Sr", "2g", 0, 0, 0.2515], ["Sr", "2g", 0, 0, 0.4144], ["Cu", "1c", "1/3", "2/3", 0], ["Cu", "1e", "2/3", "1/3", 0], ["Cu", "2h", "1/3", "2/3", 0.3328], ["Zn", "1d", "1/3", "2/3", 0.5], ["Zn", "1f", "2/3", "1/3", 0.5], ["Zn", "2h", "1/3", "2/3", 0.1662], ["Zn", "2i", "2/3", "1/3", 0.1664], ["Zn", "2i", "2/3", "1/3", 0.3329]]}}, "notes_on_the_results": {"notes": ["DFT reaches this structure both by itself and after a learned potential has taken the relaxation's first steps. No distortion of lower symmetry was looked for, except any that an order of spins or orbitals brings, so the crystal may be unstable against one.", "The relaxed crystal is itself among the listed phases, one from Alexandria.", "No lower state came from starting with parallel spins. The first, coarse run had moments, which died in the relaxation."]}, "run_times": {"relaxation_and_ground_state": ["The learned potential PET-MAD, first guess at the structure, which DFT may not use (18 atoms): 11 s on 4 vCPUs (Intel Xeon).", "r²SCAN single point, 4 runs (18 atoms): from 33 s (128 k-points, light settings) to 71 s (25 k-points, spin-polarised) on 4 vCPUs (Intel Xeon), summing to 3.5 min.", "r²SCAN single point, 2 runs (18 atoms, 128 k-points, spin-polarised, light settings): 14 to 19 s each on 16 vCPUs.", "r²SCAN relaxation, 4 runs (18 atoms): from 13 s (72 k-points, 4 steps) to 61 s (162 k-points, spin-polarised, 5 steps) on 16 vCPUs, summing to 2.4 min.", "r²SCAN single point with band energies (18 atoms, 162 k-points, bands at 74 k-points): 50 s on 16 vCPUs (Intel Xeon).", "Together these used 75 vCPU-minutes."]}}